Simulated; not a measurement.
{"formula": "Ba3AuP", "space_group": "P2_1/m", "property": "Mössbauer parameters", "of": {"nucleus": "197Au"}, "method": {"name": "r²SCAN+rVV10", "program": "dft", "known_error": "Those of linear gold(I) were 11 to 38% too small, and those of square-planar gold(III) up to 1.9 mm/s off, most of all where the measured one is near zero."}, "notes": ["Spin–orbit coupling is left out, which can move the gradients at and beside Au. In our tests it moved some heavy elements' by next to nothing, and Bi's in Bi₂Se₃ by over half.", "The line was fitted to shifts from −1.47 to +2.45 mm/s, so one outside that range may be further off."], "structure": {"cell": {"a": 8.152, "b": 4.634, "c": 11.537, "beta": 90.84}, "sites": [["Ba", "2e", 0.0791, 0.25, 0.1875], ["Ba", "2e", 0.3979, 0.25, 0.8217], ["Ba", "2e", 0.7702, 0.25, 0.494], ["Au", "2e", 0.4236, 0.25, 0.3329], ["P", "2e", 0.0805, 0.25, 0.6724]], "relaxed_in": "r²SCAN+rVV10", "starting_structure": "a calculated one from the Alexandria database"}, "values": {"sites": {"Au": {"isomer_shift_mm_per_s": null, "quadrupole_splitting_mm_per_s": 1.42, "Vzz_1e21_V_per_m2": 12.5, "asymmetry": 0.64, "Vzz_axis": "at 22° to its shortest bond (to Ba)"}}}, "ground_state": {"method": "r²SCAN+rVV10", "program": "dft", "energy_above_hull_meV_per_atom": 105, "magnetic_order": "none", "kind_of_order_is_decided_in_this_method": false}, "notes_on_the_results": {"notes": ["The parameters are for atoms at rest. Velocities are for the γ ray of 77.3 keV. The splitting has the sign of eQVzz, for the ground level's tabulated quadrupole moment Q of +547 mb (Stone, IAEA, INDC(NDS)-0833, 2021).", "At Au the isomer shift comes out as +8.86 mm/s.", "By Löwdin's projections in the DFT code, Au's d orbitals hold 9.74 electrons, and dxy + dx²−y² − (dxz + dyz)/2 − dz² is +0.01, with z along the axis of Vzz. These counts move charge from anions to cations, so they compare only between sites with like neighbours, and to about 0.03 electron. A positive imbalance makes Vzz more positive, but uneven p orbitals, which aren't counted, often outweigh it.", "The isomer shift is against a source in Pt, from the density at the nucleus by a straight line that is fitted to the measured shifts of 12 sites. It misses those by nearly a fifth of their range, so the shift isn't given as a value."]}, "run_times": {"this_property": ["r²SCAN+rVV10 single point with electric field gradients (10 atoms, 910 k-points): 46 s on 16 vCPUs (Intel Xeon).", "r²SCAN+rVV10 single point with electric field gradients on a coarser k-mesh as a check (10 atoms, 420 k-points): 73 s on 4 vCPUs (Intel Xeon).", "r²SCAN+rVV10 single point (10 atoms, 216 k-points): 19 s on 16 vCPUs (AMD EPYC).", "Together these used 22 vCPU-minutes."]}}